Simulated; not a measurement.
{"formula": "Li6AsS5I", "space_group": "Cc", "property": "elastic stiffness", "method": {"name": "r²SCAN, from the stresses under strains of about 1% with the atoms relaxed, at 0 K", "program": "dft", "known_error": "In our tests of r²SCAN on semiconductors and insulators without moments, the bulk modulus was typically 6% from the measured one (167 crystals), and the shear modulus 4%, mostly too high (57)."}, "notes": ["The constants are the independent ones, in Voigt's notation, with x along a and y in the plane of a and b.", "The first three moduli are a polycrystal's, as Hill's means of Reuss's and Voigt's bounds, and they give the sound speeds and the Debye temperature. The hydrostatic bulk modulus is a single crystal's, in the limit of zero pressure. The minimum conductivity is Cahill's estimate of what vibrations alone would carry in the same solid fully disordered, at high temperature, and isn't the crystal's.", "An elastically stable crystal can still have unstable vibrations.", "The values leave out spin–orbit coupling.", "The remaining notes are on the crystal's structure and ground state.", "The gap in r²SCAN is typically 20 to 30% too narrow, by our tests.", "With spin–orbit coupling a gap in r²SCAN is usually too narrow, so it needn't be nearer the real one than the gap without."], "caution": "The crystal's structure or ground state is in some doubt; see the notes after the results.", "structure": {"cell": {"a": 12.545, "b": 7.163, "c": 12.637, "beta": 108.96}, "sites": [["Li", "4a", 0, 0.0018, 0], ["Li", "4a", 0.0149, 0.4807, 0.4997], ["Li", "4a", 0.0173, 0.333, 0.2], ["Li", "4a", 0.1866, 0.249, 0.9214], ["Li", "4a", 0.2069, 0.01, 0.6928], ["Li", "4a", 0.2886, 0.4183, 0.1873], ["As", "4a", 0.2501, 0.2443, 0.4528], ["S", "4a", 0.067, 0.2352, 0.3941], ["S", "4a", 0.1232, 0.2519, 0.0802], ["S", "4a", 0.3036, 0.4925, 0.3855], ["S", "4a", 0.3125, 0.0025, 0.8926], ["S", "4a", 0.314, 0.2533, 0.6343], ["I", "4a", 0.0063, 0.2505, 0.6951]], "relaxed_in": "r²SCAN", "starting_structure": "a calculated one from the Materials Cloud three-dimensional crystals database, as copied in the data set Massive Atomic Diversity"}, "values": {"bulk_modulus_GPa": 27.6, "shear_modulus_GPa": 15.6, "young_modulus_GPa": 39.3, "poisson_ratio": 0.26, "elastically_stable": true, "elastic_constants_GPa": {"C11": 47.7, "C12": 17.0, "C13": 17.5, "C22": 50.2, "C23": 15.4, "C33": 50.5, "C44": 15.2, "C55": 14.4, "C66": 15.8, "C15": 1.9, "C25": 0.2, "C35": 0.3, "C46": -1.0}, "density_g_per_cm3": 2.5, "hydrostatic_bulk_modulus_GPa": 27.6, "bulk_modulus_bounds_GPa": [27.6, 27.6], "shear_modulus_bounds_GPa": [15.5, 15.6], "universal_anisotropy_index": 0.04, "bulk_over_shear_modulus": 1.77, "young_moduli_along_x_y_z_GPa": [38.4, 42.2, 42.2], "linear_compressibilities_along_x_y_z_per_TPa": [12.4, 12.1, 11.8], "longitudinal_sound_speed_km_per_s": 4.4, "transverse_sound_speed_km_per_s": 2.5, "mean_sound_speed_km_per_s": 2.78, "debye_temperature_K": 301, "minimum_lattice_thermal_conductivity_W_per_m_K": 0.69}, "ground_state": {"method": "r²SCAN", "program": "dft", "energy_above_hull_meV_per_atom": 0, "magnetic_order": "none"}, "notes_on_the_results": {"notes": ["The remaining notes are on the crystal's structure and ground state.", "The competing phase LiI in space group P6_3mc has its ions in tetrahedra, and isn't the usual form, which is rock salt."]}, "run_times": {"this_property": ["r²SCAN relaxation in a fixed cell for the elastic constants, 9 runs (26 atoms, 32 k-points): from 18 s (3 steps) to 48 s (5 steps) on 16 vCPUs (AMD EPYC), summing to 5.0 min."]}}